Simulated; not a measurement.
{"material": "Y₃Si₅ on GaSb(001)", "family": "semiconductors under one contact", "design": {"semiconductor": "GaSb", "face": "(001)", "contact": "Y3Si5"}, "name": "Y₃Si₅ on GaSb(001)", "semiconductor": "GaSb", "semiconductor_face": "(001)", "contact": "Y3Si5", "contact_structure": "AlB₂ type with ordered vacancies", "contact_space_group": "P-62m", "spin": "none, so any magnetic order is left out", "terminating_element": null, "segregated_element": null, "method": "Periodic cells of alternating semiconductor and contact, each with two interfaces and its own orientation of the contact, which takes the strain. The learned potential PET-MAD chose each cell's endings and arrangement. Our DFT code then relaxed all but the semiconductor's middle in r²SCAN (PAW, 480 eV). A barrier joins r²SCAN's Fermi level to the bulk's HSE06 band edges through the electrostatic potential in that middle, with spin–orbit coupling in the valence edge. It and the interface energy are means of the cell's two interfaces. The interface energy is against the bulk semiconductor and the strained contact, whose strain energy is the learned potential's, at the chemical potentials given, which are in the middle of any range that is left free, and against the pure element for any added atoms. That with no reservoir has each cell at the potentials that favour it least, of those that the two crystals allow. A relaxation has settled once its forces are under 0.12 eV/Å and the next step promises under 0.03 eV, or once they are under 0.35 eV/Å and two steps have gained under 0.03 eV.", "check_against_measurements": {"summary": "The calculated electron barriers were compared with 84 published values, for cleanly laid metals and a few silicides on 16 semiconductors, and their difference between two semiconductors under one contact was 0.42 eV off (root mean square), or 0.38 eV without two partly finished cases. Diamond, SiC, GaN and ZnO were then set aside, as their barriers had been 0.6 to 1.2 eV off in separate checks of changing the contact, and on the other eleven it was 0.30 eV off, against 0.58 eV for predicting none, with barriers that were 0.16 eV too low on average, and nearly 0.4 eV on ZnS, ZnTe and CdTe. The difference between two contacts on one III–V crystal was worse than predicting none, and so was that between two nitrides or other such compounds on Si or Ge. On Ge, counting a later comparison, six of the seven contacts that were calculated under 0.35 eV measure 0.49 to 0.60. The ordered alloys, InAs, GaSb, AlSb, AlP, BP, BAs, BeTe, CdSe, the polar faces of CdS, compound contacts on any of these but Si and Ge, hole barriers, interface energies and the effect of changing the face are unchecked.", "properties": {"electron barrier": {"bar": "missed, with an error in a change of 0.42 eV, against a bar of 0.40 and 1.50 for predicting no change, once two partly finished cases are counted", "least_change_taken_as_resolved": "0.45 eV"}}, "failed": {"a barrier's change between two contacts on one III–V crystal": "an error in a change of 0.22 eV, against a bar of 0.40 and 0.17 for predicting no change", "a barrier's change between two nitrides or other such compounds on Si or Ge": "an error in a change of 0.36 eV, against a bar of 0.40 and 0.26 for predicting no change"}}, "notes": ["every interface is clean and at 0 K; the search lets the outer 3 to 4 Å of each crystal mix, which for a reactive metal can take up most or all of the contact, as that may be only 11 Å thick", "the search is short and can miss the lowest arrangement, and the barriers have no image lowering or band bending", "the k-mesh is shifted to leave out the zone's centre, so states at a band's very edge aren't sampled; a negative barrier means that the Fermi level lies in the band, and its size is rough", "VASP supplied the band edges' small steps from the k-mesh to the true extrema, and the spin–orbit shift"], "caution": "Some of these results are doubtful; see the notes after them.", "electron_barrier_eV": 0.28, "hole_barrier_eV": 0.26, "hse06_band_gap_eV": 0.54, "interface_energy_J_per_m2": 0.36, "interface_energy_with_no_reservoir_J_per_m2": 0.72, "values_are": "means over the cells", "cells_without_a_result": 0, "barrier_standard_error_eV": 0.14, "barrier_standard_error_is": "from the 0.14 eV by which such a contact's cells usually scatter", "chemical_potentials_against_the_elements_eV": {"Ga": -0.23, "Sb": -0.23, "Y": -0.96, "Si": -0.58}, "cells": [{"contact_face": "(10-10)", "contact_strains_percent": [4.2, -2.0], "area_angstrom2": 112.8, "formula": "Ga46Sb48Si57Y39", "electron_barrier_eV": 0.28, "hole_barrier_eV": 0.26, "interface_energy_J_per_m2": 0.36, "rough_electron_barriers_at_the_semiconductors_upper_and_lower_faces_from_the_field_in_its_middle_eV": [0.36, 0.2], "k_mesh": [4, 2, 1], "largest_force_eV_per_angstrom": 0.097, "relaxation_settled": true, "thickest_mixed_layer_angstrom": 3.0, "contact_atoms": 96, "contact_atoms_over_3.6_angstrom_from_the_semiconductors": 70, "structure_from_the_learned_potential": {"lattice_angstrom": [[8.672, 0.0, 0.0], [0.0, 13.008, 0.0], [-4.106, 3.493, 41.651]], "species": ["Si", "Si", "Si", "Si", "Y", "Y", "Si", "Si", "Si", "Si", "Y", "Y", "Si", "Si", "Si", "Y", "Y", "Si", "Si", "Si", "Si", "Y", "Y", "Ga", "Ga", "Ga", "Ga", "Y", "Sb", "Sb", "Sb", "Sb", "Sb", "Sb", "Ga", "Ga", "Ga", "Ga", "Ga", "Ga", "Sb", "Sb", "Sb", "Sb", "Sb", "Sb", "Ga", "Ga", "Ga", "Ga", "Ga", "Ga", "Sb", "Sb", "Sb", "Sb", "Sb", "Sb", "Ga", "Ga", "Ga", "Ga", "Ga", "Ga", "Sb", "Sb", "Sb", "Sb", "Sb", "Sb", "Ga", "Ga", "Ga", "Ga", "Ga", "Ga", "Sb", "Sb", "Sb", "Sb", "Sb", "Sb", "Ga", "Ga", "Ga", "Ga", "Ga", "Ga", "Sb", "Sb", "Sb", "Sb", "Sb", "Sb", "Ga", "Ga", "Ga", "Ga", "Ga", "Ga", "Sb", "Sb", "Sb", "Sb", "Sb", "Sb", "Ga", "Ga", "Ga", "Ga", "Y", "Ga", "Ga", "Sb", "Sb", "Sb", "Y", "Sb", "Si", "Sb", "Sb", "Y", "Y", "Y", "Y", "Si", "Si", "Si", "Si", "Si", "Si", "Si", "Si", "Si", "Y", "Y", "Y", "Y", "Y", "Y", "Y", "Y", "Si", "Si", "Si", "Si", "Si", "Si", "Si", "Si", "Y", "Y", "Y", "Y", "Si", "Si", "Si", "Si", "Si", "Si", "Si", "Si", "Si", "Si", "Si", "Si", "Y", "Y", "Y", "Y", "Y", "Y", "Y", "Y", "Si", "Si", "Si", "Si", "Si", "Si", "Si", "Si", "Y", "Y", "Y", "Y", "Si", "Si", "Si", "Si"], "cartesian_positions_angstrom": [[4.34, 1.339, -15.27], [0.003, 7.919, -15.492], [4.339, 7.875, -15.448], [0.006, 1.265, -14.922], [2.152, 3.347, -14.996], [6.526, 3.348, -14.994], [0.003, 11.94, -14.86], [4.34, 5.498, -14.984], [4.338, 11.965, -14.85], [0.005, 5.526, -14.966], [2.178, 9.761, -14.814], [6.501, 9.761, -14.815], [0.008, 8.502, -13.148], [4.34, 2.099, -12.982], [4.345, 8.492, -13.118], [6.52, 0.171, -13.106], [2.159, 0.169, -13.104], [4.343, 4.494, -12.85], [0.004, 10.85, -12.723], [4.341, 10.855, -12.711], [0.006, 4.405, -12.924], [6.539, 6.528, -12.733], [2.148, 6.526, -12.731], [6.573, 3.118, -12.098], [2.108, 3.11, -12.102], [6.514, 10.775, -11.296], [2.165, 10.772, -11.298], [8.674, 2.252, -10.255], [6.497, 8.456, -10.118], [2.181, 8.454, -10.118], [2.185, 0.071, -9.931], [6.486, 0.075, -9.932], [6.478, 4.724, -9.957], [2.195, 4.723, -9.96], [0.002, 8.649, -8.596], [4.338, 8.641, -8.542], [-0.002, 12.822, -8.392], [4.334, 0.002, -8.37], [4.335, 4.357, -8.428], [8.671, 4.517, -8.384], [4.336, 2.193, -6.902], [4.336, 6.528, -6.894], [4.337, 10.79, -6.927], [0.002, 2.159, -6.944], [-0.0, 6.605, -6.864], [0.001, 10.721, -6.886], [6.504, 10.84, -5.366], [6.504, 2.168, -5.366], [6.504, 6.504, -5.366], [2.168, 10.84, -5.366], [2.168, 2.168, -5.366], [2.168, 6.504, -5.366], [6.504, 13.008, -3.833], [6.504, 4.336, -3.833], [6.504, 8.672, -3.833], [2.168, 13.008, -3.833], [2.168, 4.336, -3.833], [2.168, 8.672, -3.833], [0.0, 8.672, -2.3], [0.0, 0.0, -2.3], [0.0, 4.336, -2.3], [4.336, 8.672, -2.3], [4.336, 0.0, -2.3], [4.336, 4.336, -2.3], [0.0, 10.84, -0.766], [0.0, 2.168, -0.766], [0.0, 6.504, -0.766], [4.336, 10.84, -0.766], [4.336, 2.168, -0.766], [4.336, 6.504, -0.766], [2.168, 6.504, 0.766], [2.168, 10.84, 0.766], [2.168, 2.168, 0.766], [6.504, 6.504, 0.766], [6.504, 10.84, 0.766], [6.504, 2.168, 0.766], [2.168, 8.672, 2.3], [2.168, 13.008, 2.3], [2.168, 4.336, 2.3], [6.504, 8.672, 2.3], [6.504, 13.008, 2.3], [6.504, 4.336, 2.3], [4.336, 4.336, 3.833], [4.336, 8.672, 3.833], [4.336, 0.0, 3.833], [0.0, 4.336, 3.833], [0.0, 8.672, 3.833], [0.0, 0.0, 3.833], [4.336, 6.504, 5.366], [4.336, 10.84, 5.366], [4.336, 2.168, 5.366], [0.0, 6.504, 5.366], [0.0, 10.84, 5.366], [0.0, 2.168, 5.366], [6.521, 2.278, 6.87], [6.494, 6.379, 6.921], [6.498, 10.749, 6.861], [2.159, 2.222, 6.915], [2.177, 6.407, 6.929], [2.168, 10.692, 6.941], [6.52, 0.023, 8.244], [2.221, -0.023, 8.346], [6.476, 8.604, 8.425], [6.518, 4.287, 8.612], [2.179, 4.305, 8.579], [2.057, 8.532, 8.584], [4.513, 0.587, 9.784], [8.589, 0.044, 9.793], [4.319, 9.08, 9.948], [8.696, 5.033, 10.179], [4.349, 5.998, 10.022], [8.484, 8.569, 10.217], [4.257, 3.03, 10.638], [0.167, 2.418, 11.285], [4.628, 11.259, 11.361], [0.12, 10.936, 11.529], [2.268, 0.159, 11.574], [6.914, 6.76, 12.031], [4.563, 8.001, 12.185], [2.305, 6.723, 12.301], [4.691, 1.251, 13.124], [2.432, 3.65, 13.328], [6.77, 3.618, 13.346], [2.446, 9.83, 13.357], [6.631, 9.894, 13.381], [0.157, 0.902, 13.481], [0.216, 11.291, 14.961], [0.248, 4.782, 15.031], [4.596, 4.835, 15.044], [4.553, 11.246, 15.012], [0.218, 8.89, 15.211], [0.244, 2.445, 15.278], [4.567, 8.845, 15.299], [4.543, 2.511, 15.379], [6.77, 6.834, 15.362], [2.407, 0.359, 15.39], [6.722, 0.356, 15.433], [2.384, 6.836, 15.444], [6.736, 10.087, 17.082], [6.741, 3.602, 17.124], [2.39, 10.092, 17.07], [2.399, 3.606, 17.134], [0.231, 12.217, 17.196], [0.225, 5.717, 17.229], [4.56, 12.226, 17.202], [4.579, 5.748, 17.238], [0.239, 1.585, 17.543], [0.229, 8.09, 17.513], [4.572, 1.595, 17.606], [4.57, 8.115, 17.625], [6.738, 0.198, 19.111], [6.742, 6.698, 19.102], [2.394, 0.2, 19.105], [2.393, 6.694, 19.106], [0.234, 10.713, 19.092], [0.234, 4.192, 19.121], [4.567, 10.716, 19.092], [4.575, 4.216, 19.119], [0.233, 1.594, 20.679], [0.233, 8.099, 20.631], [4.569, 1.594, 20.68], [4.57, 8.104, 20.605], [0.231, 12.22, 20.99], [0.231, 5.711, 21.01], [4.565, 12.218, 20.983], [4.568, 5.718, 21.022], [6.735, 3.604, 21.13], [6.735, 10.11, 21.075], [2.401, 3.605, 21.13], [2.398, 10.108, 21.073], [6.734, 0.348, 22.819], [6.742, 6.857, 22.791], [2.402, 0.348, 22.818], [2.395, 6.857, 22.791], [0.231, 2.458, 22.952], [0.231, 8.976, 22.879], [4.568, 2.468, 22.952], [4.566, 8.975, 22.865], [0.238, 4.842, 23.291], [0.237, 11.352, 23.244], [4.574, 4.873, 23.331], [4.573, 11.347, 23.234], [6.71, 3.429, 24.866], [6.732, 9.95, 24.778], [2.428, 3.428, 24.865], [2.406, 9.95, 24.778], [0.236, 0.952, 24.859], [0.236, 7.485, 24.769], [4.572, 0.931, 24.851], [4.57, 7.518, 24.754]]}, "structure_relaxed_in_r2scan": {"lattice_angstrom": [[8.672, 0.0, 0.0], [0.0, 13.008, 0.0], [-4.114, 3.518, 41.63]], "species": ["Si", "Si", "Si", "Si", "Y", "Y", "Si", "Si", "Si", "Si", "Y", "Y", "Si", "Si", "Si", "Y", "Y", "Si", "Si", "Si", "Si", "Y", "Y", "Ga", "Ga", "Ga", "Ga", "Y", "Sb", "Sb", "Sb", "Sb", "Sb", "Sb", "Ga", "Ga", "Ga", "Ga", "Ga", "Ga", "Sb", "Sb", "Sb", "Sb", "Sb", "Sb", "Ga", "Ga", "Ga", "Ga", "Ga", "Ga", "Sb", "Sb", "Sb", "Sb", "Sb", "Sb", "Ga", "Ga", "Ga", "Ga", "Ga", "Ga", "Sb", "Sb", "Sb", "Sb", "Sb", "Sb", "Ga", "Ga", "Ga", "Ga", "Ga", "Ga", "Sb", "Sb", "Sb", "Sb", "Sb", "Sb", "Ga", "Ga", "Ga", "Ga", "Ga", "Ga", "Sb", "Sb", "Sb", "Sb", "Sb", "Sb", "Ga", "Ga", "Ga", "Ga", "Ga", "Ga", "Sb", "Sb", "Sb", "Sb", "Sb", "Sb", "Ga", "Ga", "Ga", "Ga", "Y", "Ga", "Ga", "Sb", "Sb", "Sb", "Y", "Sb", "Si", "Sb", "Sb", "Y", "Y", "Y", "Y", "Si", "Si", "Si", "Si", "Si", "Si", "Si", "Si", "Si", "Y", "Y", "Y", "Y", "Y", "Y", "Y", "Y", "Si", "Si", "Si", "Si", "Si", "Si", "Si", "Si", "Y", "Y", "Y", "Y", "Si", "Si", "Si", "Si", "Si", "Si", "Si", "Si", "Si", "Si", "Si", "Si", "Y", "Y", "Y", "Y", "Y", "Y", "Y", "Y", "Si", "Si", "Si", "Si", "Si", "Si", "Si", "Si", "Y", "Y", "Y", "Y", "Si", "Si", "Si", "Si"], "cartesian_positions_angstrom": [[4.343, 1.322, -15.256], [0.008, 7.915, -15.495], [4.344, 7.908, -15.511], [0.007, 1.264, -14.913], [2.151, 3.336, -14.96], [6.534, 3.336, -14.962], [0.006, 11.941, -14.858], [4.343, 5.534, -14.996], [4.343, 11.96, -14.856], [0.006, 5.525, -14.943], [2.17, 9.771, -14.823], [6.516, 9.771, -14.824], [0.006, 8.48, -13.151], [4.342, 2.087, -12.976], [4.342, 8.459, -13.155], [6.504, 0.145, -13.154], [2.182, 0.144, -13.155], [4.342, 4.512, -12.898], [0.006, 10.845, -12.738], [4.342, 10.832, -12.738], [0.007, 4.37, -12.927], [6.539, 6.519, -12.707], [2.146, 6.519, -12.708], [6.51, 3.166, -12.085], [2.175, 3.165, -12.082], [6.515, 10.791, -11.325], [2.17, 10.79, -11.325], [8.675, 2.262, -10.36], [6.489, 8.477, -10.132], [2.192, 8.477, -10.132], [2.175, 0.079, -9.938], [6.503, 0.08, -9.938], [6.484, 4.723, -9.932], [2.194, 4.724, -9.932], [0.004, 8.661, -8.614], [4.34, 8.652, -8.544], [0.003, 12.835, -8.379], [4.339, -0.004, -8.387], [4.338, 4.332, -8.413], [8.674, 4.467, -8.358], [4.336, 2.173, -6.887], [4.336, 6.529, -6.899], [4.336, 10.791, -6.926], [0.0, 2.149, -6.928], [0.0, 6.605, -6.88], [0.0, 10.715, -6.884], [6.504, 10.84, -5.366], [6.504, 2.168, -5.366], [6.504, 6.504, -5.366], [2.168, 10.84, -5.366], [2.168, 2.168, -5.366], [2.168, 6.504, -5.366], [6.504, 13.008, -3.833], [6.504, 4.336, -3.833], [6.504, 8.672, -3.833], [2.168, 13.008, -3.833], [2.168, 4.336, -3.833], [2.168, 8.672, -3.833], [0.0, 8.672, -2.3], [0.0, 0.0, -2.3], [0.0, 4.336, -2.3], [4.336, 8.672, -2.3], [4.336, 0.0, -2.3], [4.336, 4.336, -2.3], [0.0, 10.84, -0.766], [0.0, 2.168, -0.766], [0.0, 6.504, -0.766], [4.336, 10.84, -0.766], [4.336, 2.168, -0.766], [4.336, 6.504, -0.766], [2.168, 6.504, 0.766], [2.168, 10.84, 0.766], [2.168, 2.168, 0.766], [6.504, 6.504, 0.766], [6.504, 10.84, 0.766], [6.504, 2.168, 0.766], [2.168, 8.672, 2.3], [2.168, 13.008, 2.3], [2.168, 4.336, 2.3], [6.504, 8.672, 2.3], [6.504, 13.008, 2.3], [6.504, 4.336, 2.3], [4.336, 4.336, 3.833], [4.336, 8.672, 3.833], [4.336, 0.0, 3.833], [0.0, 4.336, 3.833], [0.0, 8.672, 3.833], [0.0, 0.0, 3.833], [4.336, 6.504, 5.366], [4.336, 10.84, 5.366], [4.336, 2.168, 5.366], [0.0, 6.504, 5.366], [0.0, 10.84, 5.366], [0.0, 2.168, 5.366], [6.522, 2.3, 6.869], [6.5, 6.386, 6.921], [6.505, 10.767, 6.862], [2.159, 2.238, 6.9], [2.174, 6.413, 6.913], [2.156, 10.729, 6.936], [6.503, 0.037, 8.234], [2.191, -0.0, 8.332], [6.486, 8.623, 8.412], [6.537, 4.302, 8.61], [2.233, 4.316, 8.546], [2.023, 8.559, 8.527], [4.483, 0.571, 9.768], [8.559, 0.063, 9.809], [4.287, 9.048, 9.866], [8.768, 5.037, 10.175], [4.384, 5.992, 10.087], [8.487, 8.584, 10.239], [4.284, 3.031, 10.621], [0.132, 2.423, 11.299], [4.582, 11.218, 11.352], [0.086, 10.946, 11.572], [2.24, 0.152, 11.552], [6.882, 6.789, 12.106], [4.541, 8.07, 12.122], [2.308, 6.702, 12.343], [4.676, 1.27, 13.107], [2.423, 3.631, 13.38], [6.756, 3.621, 13.375], [2.457, 9.792, 13.383], [6.574, 9.857, 13.399], [0.169, 0.861, 13.497], [0.218, 11.27, 15.006], [0.24, 4.758, 15.083], [4.581, 4.822, 15.084], [4.544, 11.184, 15.114], [0.214, 8.871, 15.231], [0.244, 2.414, 15.282], [4.558, 8.793, 15.334], [4.544, 2.493, 15.384], [6.774, 6.834, 15.442], [2.431, 0.347, 15.443], [6.706, 0.336, 15.447], [2.368, 6.834, 15.505], [6.728, 10.096, 17.118], [6.74, 3.587, 17.126], [2.394, 10.094, 17.116], [2.4, 3.602, 17.144], [0.234, 12.209, 17.202], [0.224, 5.722, 17.266], [4.561, 12.212, 17.253], [4.578, 5.752, 17.269], [0.232, 1.556, 17.53], [0.222, 8.09, 17.531], [4.57, 1.574, 17.622], [4.564, 8.113, 17.646], [6.748, 0.169, 19.119], [6.737, 6.666, 19.129], [2.386, 0.174, 19.118], [2.394, 6.665, 19.134], [0.229, 10.753, 19.102], [0.227, 4.216, 19.142], [4.563, 10.699, 19.112], [4.57, 4.246, 19.133], [0.23, 1.574, 20.703], [0.229, 8.073, 20.659], [4.565, 1.57, 20.684], [4.566, 8.076, 20.652], [0.231, 12.208, 21.004], [0.228, 5.697, 21.034], [4.564, 12.204, 20.992], [4.566, 5.7, 21.045], [6.728, 3.607, 21.144], [6.734, 10.112, 21.107], [2.404, 3.606, 21.141], [2.396, 10.11, 21.106], [6.732, 0.347, 22.805], [6.735, 6.866, 22.782], [2.401, 0.347, 22.803], [2.396, 6.865, 22.782], [0.229, 2.467, 22.946], [0.23, 8.972, 22.888], [4.566, 2.469, 22.936], [4.565, 8.969, 22.875], [0.231, 4.837, 23.293], [0.232, 11.339, 23.242], [4.568, 4.862, 23.326], [4.567, 11.334, 23.227], [6.697, 3.411, 24.851], [6.724, 9.928, 24.775], [2.433, 3.411, 24.849], [2.408, 9.928, 24.775], [0.23, 0.992, 24.846], [0.229, 7.519, 24.779], [4.566, 0.965, 24.837], [4.565, 7.55, 24.772]]}}], "notes_on_the_results": {"notes": ["in its cell the two crystals have mixed, so the interface isn't abrupt: the barrier there is that of the mixed layer found, and not of the contact's own crystal and face, and the interface energy includes the heat of that reaction, as far as this thin cell and short search let it go", "the search could add or remove atoms at the chemical potentials given, as if from a reservoir, and the interface energy includes what that gained; had the two crystals been their only source, with pure elements left over, the same cells would give 0.72 J/m², or less if those elements reacted in turn", "the calculated gap is 0.2 to 0.4 eV narrower than the measured one"]}, "run_times": ["structure search with the learned potential PET-MAD (190 atoms): 815 s on 16 vCPUs (AMD EPYC).", "r²SCAN relaxation in our DFT code (190 atoms): 205 s on 60 vCPUs (AMD EPYC).", "r²SCAN single point in our DFT code (190 atoms): 416 s on 60 vCPUs (AMD EPYC)."]}